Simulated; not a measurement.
{"formula": "BeSe", "space_group": "P4_2/mnm", "property": "large polarons", "method": {"name": "r²SCAN, by Fröhlich's model and Feynman's solution of it, from the band masses, the Born charges and the vibrations at Γ", "program": "dft", "known_error": "In our tests on six simple semiconductors and halides, the electrons' coupling lay within 20% of the value that follows from measurements in five (listed by Devreese, arXiv:cond-mat/0004497) and was half of it in CuCl (whose measured phonon we took from memory), and holes, edges of d or f bands and compounds of Pb, Bi or Po weren't tested."}, "notes": ["Spin–orbit coupling is left out. Where an edge is made of the levels of Se, other than s levels, it can change that carrier's mass severalfold, and the other values change with the mass.", "Masses are in electron masses, at the polar phonons' energy from each band edge, and α is the Fröhlich coupling. The model leaves out short-range forces, which can trap a carrier whatever its α.", "Here k is in the reciprocal vectors of the cell that is given.", "The remaining notes are on the crystal's structure and ground state.", "The gap in r²SCAN is typically 20 to 30% too narrow, by our tests."], "values": {"electron_frohlich_coupling": 0.476, "electron_polaron_binding_meV": 33, "electron_polaron_mass_m_e": 0.5, "hole_frohlich_coupling": 0.666, "hole_polaron_binding_meV": 47, "hole_polaron_mass_m_e": null, "mean_longitudinal_polar_phonon_meV": 69}, "structure": {"cell": {"a": 6.267, "c": 3.666}, "sites": [["Be", "4f", 0.1691, 0.1691, 0], ["Se", "4g", 0.191, 0.809, 0]], "relaxed_in": "r²SCAN", "starting_structure": "a calculated one from the Alexandria database"}, "ground_state": {"method": "r²SCAN", "program": "dft", "energy_above_hull_meV_per_atom": 62, "magnetic_order": "none"}, "notes_on_the_results": {"notes": ["ε∞ is 5.34 and ε₀ is 7.33, and 1/ε∞ − 1/ε₀, as a mean over directions, is 0.0505. The longitudinal polar modes that screen most lie between 61 and 75 meV.", "Electrons, at a point near k = (0, 0, 0.3): the conductivity mass is 0.46, and α uses ⟨√m⟩² = 0.45. Summed over the polar modes, α is 0.48, and with a mean phonon of 69 meV the length √(ħ/2mω) is 11.0 Å. The polaron is bound by 33.2 meV, and its mass is 0.50.", "Holes, at a point near k = (0.06, 0.06, 0): the conductivity mass is 0.72, and α uses ⟨√m⟩² = 0.89. Summed over the polar modes, α is 0.67, and with a mean phonon of 69 meV the length √(ħ/2mω) is 7.9 Å. The polaron is bound by 46.5 meV, and its mass is 0.82. By direction and band, the masses run from about 0.32 to 1.2 or more, so one mass stands for them only roughly. By another interpolation of the bands, summed over the whole zone with any other valleys, the conductivity mass is about 0.66 instead, so the polaron's mass counts as no value.", "Each band within 0.12 eV of an edge is calculated out to 0.4 Å⁻¹ from it, and interpolated smoothly between the calculated directions. The conductivity mass is from the carriers' mean squared speed in those bands, by Boltzmann's weights. Their kT is set to two fifths of the phonons' energy, so that a parabolic band's current would be carried at that energy.", "For the coupling and the range of masses, a band is taken as a parabola in each direction, which understates α and the polaron's mass where it flattens further out. Where it doesn't reach the phonons' energy, the parabola is fitted where it comes nearest to that, and is rough. In the coupling, a split-off band counts by its Boltzmann factor at 300 K, or is left out if it's over 0.04 eV away and flat in some direction. A polaron's mass is the conductivity mass times the factor that Feynman's whole solution gives for the ellipsoid that best fits its band.", "The remaining notes are on the crystal's structure and ground state.", "The crystal lies 62 meV per atom above another structure of this formula, one from the Materials Project in space group F-43m."]}, "run_times": {"this_property": ["r²SCAN DFPT Γ-point phonons, permittivity and Born charges with their ground state (8 atoms, 72 k-points, 225-point k-mesh for the density and further k-points of its own for the field's response): 74 s on 4 vCPUs (Intel Xeon).", "r²SCAN single point with band energies, 4 runs (8 atoms, 72 k-points): from 6 s (bands at 1 k-point) to 19 s (bands at 190 k-points) on 4 vCPUs (Intel Xeon), summing to 43 s.", "Together these used 7.8 vCPU-minutes."]}}